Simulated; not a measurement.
{"formula": "Ir2Si", "space_group": "Pnma", "property": "vacancy", "of": {"defect": "Si vacancy", "charge": 0}, "method": {"name": "r²SCAN supercell, relaxed in a fixed cell", "program": "dft", "known_error": "In 25 pure metals the vacancy's energy was 0.3 eV from the measured one on average and up to 1.1 eV off; no alloy or metallic compound was checked, and of magnetic compounds only two oxides, whose O vacancies were 0.3 and 0.9 eV too high."}, "notes": ["It is in a supercell of 48 atoms that repeats every 9.3 Å.", "In the compound the chemical potential of Si is at most its element's, and wherever it is lower, the vacancy costs less by as much.", "The values leave out spin–orbit coupling.", "The remaining notes are on the crystal's structure and ground state.", "A real form can lie above another if it is made at high pressure or temperature. DFT can also misrank two forms, as r²SCAN puts rutile above anatase, and hcp Co above bcc."], "caution": "The crystal's structure or ground state is in some doubt; see the notes after the results.", "values": {"formation_energy_with_its_atom_put_in_its_element_eV": 2.91, "the_same_with_no_atom_moved_eV": 3.18, "element_as": "Si (space group Fd-3m)", "change_of_net_moment_muB": 0.0}, "structure": {"cell": {"a": 5.281, "b": 3.985, "c": 7.669}, "sites": [["Ir", "4c", 0.0232, 0.25, 0.2], ["Ir", "4c", 0.1603, 0.25, 0.574], ["Si", "4c", 0.2063, 0.25, 0.8989]], "relaxed_in": "r²SCAN", "starting_structure": "a calculated one from the Materials Project"}, "ground_state": {"method": "r²SCAN", "program": "dft", "energy_above_hull_meV_per_atom": 75, "magnetic_order": "none"}, "notes_on_the_results": {"notes": ["Relaxing moves the nearest atoms: 7 Ir by 0.01 Å outwards on average.", "A learned potential (PET-OMat) gave DFT its first guess, and found no other low minimum by pushing the atoms around this vacancy.", "The remaining notes are on the crystal's structure and ground state.", "Another structure of this formula, one from Alexandria in space group Fm-3m, lies 43 meV per atom below the crystal."]}, "run_times": {"this_property": ["The learned potential PET-OMat, relaxations of a supercell with a vacancy (47 atoms, 1 defect position): 21 s on 16 vCPUs (AMD EPYC).", "r²SCAN relaxation in a fixed cell, 2 runs (3×3×3 k-mesh, 5 steps): 31 s (47 atoms) and 35 s (48 atoms) on 16 vCPUs (AMD EPYC).", "r²SCAN single point, 4 runs (47 atoms): from 20 s (3×3×3 k-mesh) to 2.1 min (256 k-points) on 16 vCPUs (AMD EPYC), summing to 4.1 min.", "r²SCAN single point, 2 runs (12 atoms): 5 s (108 k-points) and 44 s (1,024 k-points) on 4 vCPUs.", "Together these used 93 vCPU-minutes.", "Its runs, timed or not, include those on the perfect crystal, but not any shared ones behind its element's energy."]}}